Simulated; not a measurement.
{"material": "amorphous SiO₂/largely crystalline HfO₂ with an oxide layer of 50% Ba and 50% Y, at 3.6×10¹⁴ cations/cm²", "family": "thinner and thicker dipole layers between amorphous silica and largely crystalline hafnia", "design": {"dopant": "Y", "codopant": "Ba", "share": 50, "cations": 4}, "added_cations_1e14_per_cm2": {"Ba": 1.81, "Y": 1.81}, "method": "Learned potentials made this structure. NEP89 quenched the two films, and PET-MAD relaxed them, and then, with every mass set to 25 u, melted the middle of the stack at 5000 K, held it at 3200 K for 4.5 ps, cooled it to 1400 K in 9 ps and then to 100 K, and relaxed it. r²SCAN at 500 eV (PAW, Γ point, dipole correction) then relaxed it for up to 12 steps, towards 0.12 eV/Å. Atoms tagged 0 stayed where the potentials put them, and those tagged 2 moved as one body. The undoped stacks' and crystalline oxides' values were calculated beforehand in the DFT code, with the same PAW files. A threshold shift is the vacuum step of a blank, which is the same stack with a layer of HfO₂, less this stack's. The blank's layer has as many cations as this one. What HSE06 adds to the blank is taken from a blank with eight. No cell was tested for whether bonds still join the silica to the hafnia.", "check_against_measurements": "At this dose the method failed its check. With La, Al and Y, mean shifts from the blank were 0.165 V off, where predicting no shift gives 0.166, though the three came out in the measured order. From the stack with no layer, which wasn't the check's zero, they were 0.05 V off. The measured values were interpolated or scaled from other doses, and the other elements and quantities are unchecked at this one. No measured shift was compared for Ba. Measured with Y alone, in other stacks: −0.14 V for 0.1 nm of its oxide, and −0.22 V for 0.7 nm (Zheng et al., IEEE Transactions on Electron Devices, 2022).", "limits": "There is no silicon channel, gate metal or fixed charge, and the layer was put at the interface by hand. The potentials have no explicit long-range electrostatics. PET-MAD's energies favour large dipoles more than r²SCAN's do, so it probably exaggerates differences between layers. The slab's free faces can set its gap. The melt's height is fixed by an assumed volume for each oxide, which the added thickness mostly repeats.", "note": "This is one small glass. Its step scatters from glass to glass by 0.6 to 1.2 V, depending on the layer, so only the mean of many is a prediction. A state's shares are as the DFT code divides it among the atoms, and another division would give other shares.", "zero_of_the_shifts": "The blank only adds HfO₂ to HfO₂, which should shift nothing, yet its vacuum step lies 0.21 ± 0.05 V from that of the stack with no layer, for an unknown cause. So the zero of these shifts is unsure by about that much, and those from the blank were mostly more negative than the measured ones.", "threshold_shift_of_all_cells_V": {"mean": -0.535, "standard_error": 0.074, "cells": 128, "mean_from_the_stack_with_no_layer": -0.322}, "r2SCAN": {"vacuum_step_hafnia_less_silica_eV": -0.11, "slab_gap_eV": 3.881, "highest_filled_state_shares": {"Si": 0.0, "O": 0.94, "Hf": 0.05, "Y": 0.0, "Ba": 0.01}, "lowest_empty_state_shares": {"Si": 0.28, "O": 0.62, "Hf": 0.02, "Y": 0.02, "Ba": 0.07}, "threshold_shift_V": -1.753, "largest_force_left_eV_per_angstrom": 0.07, "dopants": {"Ba": {"effective_coordination_number": 4.38, "oxygen_bond_angstrom": 2.707, "share_of_its_oxygens_on_Si": 0.8, "share_of_its_oxygens_on_Hf": 0.3}, "Y": {"effective_coordination_number": 4.82, "oxygen_bond_angstrom": 2.215, "share_of_its_oxygens_on_Si": 0.8, "share_of_its_oxygens_on_Hf": 0.4}}, "Si_O_Si_bridges": 40, "oxygens_on_one_Si": 15, "O_O_bonds": 0}, "structure_from_the_learned_potentials": {"cell_angstrom": [10.5, 10.5, 28.0], "elements": "Si O Si O O O O O O Si O O O O Si Si O Si O Si O O O O Si O Si Si O O Si O O Si Si Si O O O Si O Si O O O Si Si Si Si O O O O O O O O O O O Si Si O O Si O O Si O O O O Hf O O O O O O O O O O O Hf Hf Hf O Hf O O O O O Hf Hf O O Hf O Hf O O O Hf O O O O Hf Hf O O Hf O O O O Hf Hf O O Hf Hf O O Hf O O Hf O O O Hf Hf O O O Hf O Hf O Hf O O Y Y O O O O Ba Ba", "tags": "111010101100101011100001100001100000100110101101111001101110001000011100111121222112111212221112212122221211222122212111211211122111122112212222111111111", "positions_angstrom": [[4.611, 9.708, 11.801], [9.268, 3.473, 12.291], [9.848, 0.338, 15.453], [9.895, 1.526, 6.159], [3.405, 9.185, 15.928], [2.95, 8.216, 5.437], [4.198, 8.668, 12.941], [3.954, 6.67, 8.862], [7.092, 5.131, 12.543], [8.274, 4.494, 11.625], [7.539, 0.433, 5.391], [5.524, 9.154, 5.362], [1.547, 6.875, 11.877], [8.316, 4.594, 7.803], [7.615, 9.726, 11.47], [4.426, 3.384, 8.685], [10.357, 0.887, 10.186], [7.208, 4.772, 8.925], [3.238, 3.272, 12.51], [0.412, 2.685, 6.702], [1.203, 8.597, 7.348], [1.874, 0.763, 8.326], [1.94, 2.366, 6.286], [7.45, 6.374, 9.38], [8.593, 7.013, 10.368], [10.326, 4.081, 6.137], [7.068, 9.426, 5.832], [8.041, 10.284, 8.432], [0.317, 2.795, 8.331], [4.658, 8.932, 10.304], [3.38, 2.234, 11.318], [9.375, 7.399, 7.382], [2.1, 6.208, 6.931], [9.219, 7.242, 5.765], [4.06, 9.236, 6.092], [2.875, 1.327, 7.136], [9.239, 5.786, 11.181], [3.12, 4.274, 8.356], [8.546, 5.795, 5.44], [6.813, 5.678, 14.096], [6.171, 10.076, 12.075], [1.636, 7.568, 6.158], [7.913, 8.113, 11.269], [5.764, 4.244, 8.332], [7.514, 3.95, 10.286], [1.98, 9.768, 16.536], [8.265, 1.59, 6.268], [3.803, 8.328, 9.096], [1.299, 7.259, 10.395], [4.473, 2.961, 10.254], [7.575, 10.233, 9.925], [0.289, 7.352, 5.232], [3.415, 0.221, 6.093], [5.189, 5.772, 14.12], [2.24, 8.413, 9.692], [9.588, 9.929, 8.096], [0.79, 3.402, 19.076], [3.801, 0.655, 11.613], [8.731, 10.366, 12.354], [7.849, 1.303, 7.846], [10.303, 8.498, 8.146], [2.657, 5.803, 8.406], [1.457, 5.932, 9.459], [7.112, 9.356, 7.464], [8.732, 4.411, 6.259], [4.313, 8.902, 7.643], [8.168, 8.371, 5.231], [0.946, 1.655, 9.351], [1.939, 2.272, 10.514], [10.171, 7.781, 9.746], [4.19, 2.051, 7.782], [7.878, 3.098, 5.766], [4.531, 10.167, 17.489], [5.979, 3.962, 17.195], [0.758, 0.885, 19.109], [10.204, 6.977, 14.441], [0.742, 4.322, 22.768], [4.33, 8.55, 18.682], [4.244, 4.323, 22.768], [0.743, 9.572, 22.769], [9.495, 1.913, 20.759], [4.232, 0.8, 19.134], [9.721, 3.557, 17.035], [7.744, 9.57, 22.768], [7.813, 10.018, 17.489], [4.105, 4.773, 17.41], [6.014, 7.287, 18.382], [4.245, 9.571, 22.768], [2.593, 7.352, 18.663], [5.994, 9.888, 20.949], [5.992, 1.915, 20.759], [9.495, 9.888, 20.948], [9.425, 8.691, 17.312], [2.665, 0.682, 17.084], [0.799, 4.761, 17.622], [2.493, 8.421, 22.339], [4.24, 7.131, 22.706], [0.748, 9.967, 15.556], [9.495, 3.171, 22.341], [7.861, 3.268, 18.706], [4.244, 5.756, 21.238], [7.746, 4.322, 22.769], [7.746, 7.13, 22.709], [4.245, 1.881, 22.716], [9.18, 7.238, 18.629], [2.494, 4.64, 20.95], [7.538, 8.582, 18.945], [4.265, 5.967, 19.097], [9.495, 4.635, 20.946], [5.994, 3.171, 22.342], [9.495, 8.42, 22.34], [7.688, 4.779, 15.098], [0.744, 7.129, 22.713], [4.246, 0.509, 21.243], [2.488, 7.167, 20.755], [7.676, 5.871, 19.112], [0.745, 1.88, 22.714], [7.549, 6.803, 16.972], [7.958, 4.709, 17.127], [8.853, 7.694, 15.503], [2.496, 1.918, 20.761], [0.711, 6.265, 19.121], [9.611, 2.119, 18.62], [2.494, 3.173, 22.343], [10.149, 1.461, 14.379], [2.381, 6.049, 17.149], [2.432, 2.086, 18.647], [5.995, 4.639, 20.951], [5.995, 7.164, 20.757], [6.041, 2.388, 18.669], [9.768, 6.029, 17.03], [8.592, 9.776, 15.249], [7.89, 0.763, 19.101], [7.745, 0.506, 21.241], [0.744, 5.758, 21.239], [6.089, 0.967, 17.225], [4.961, 6.53, 16.745], [7.744, 1.88, 22.711], [0.746, 0.508, 21.242], [9.368, 0.904, 16.939], [7.746, 5.755, 21.239], [9.497, 7.164, 20.757], [5.994, 8.421, 22.339], [2.495, 9.892, 20.952], [2.411, 3.537, 17.041], [10.038, 1.442, 12.252], [5.029, 7.892, 14.958], [4.188, 3.286, 18.855], [7.199, 7.276, 14.284], [1.647, 8.842, 17.816], [6.097, 8.982, 16.756], [4.258, 5.523, 11.832], [0.641, 5.041, 13.552]]}, "structure_after_r2SCAN": {"cell_angstrom": [10.5, 10.5, 28.0], "elements": "Si O Si O O O O O O Si O O O O Si Si O Si O Si O O O O Si O Si Si O O Si O O Si Si Si O O O Si O Si O O O Si Si Si Si O O O O O O O O O O O Si Si O O Si O O Si O O O O Hf O O O O O O O O O O O Hf Hf Hf O Hf O O O O O Hf Hf O O Hf O Hf O O O Hf O O O O Hf Hf O O Hf O O O O Hf Hf O O Hf Hf O O Hf O O Hf O O O Hf Hf O O O Hf O Hf O Hf O O Y Y O O O O Ba Ba", "tags": "111010101100101011100001100001100000100110101101111001101110001000011100111121222112111212221112212122221211222122212111211211122111122112212222111111111", "positions_angstrom": [[4.619, 9.74, 11.766], [9.09, 3.519, 12.309], [10.195, 0.962, 15.413], [9.895, 1.526, 6.159], [3.774, 9.882, 15.852], [2.95, 8.216, 5.437], [4.176, 8.726, 12.918], [3.954, 6.67, 8.862], [7.131, 5.408, 12.575], [8.195, 4.615, 11.628], [7.539, 0.433, 5.391], [5.524, 9.154, 5.362], [1.541, 6.825, 11.89], [8.316, 4.594, 7.803], [7.634, 9.736, 11.467], [4.426, 3.384, 8.685], [10.359, 0.935, 10.182], [7.186, 4.82, 8.909], [3.298, 3.256, 12.54], [0.412, 2.685, 6.702], [1.203, 8.597, 7.348], [1.874, 0.763, 8.326], [1.94, 2.366, 6.286], [7.464, 6.431, 9.309], [8.607, 7.042, 10.317], [10.326, 4.081, 6.137], [7.068, 9.426, 5.832], [8.041, 10.284, 8.432], [0.317, 2.795, 8.331], [4.68, 8.96, 10.279], [3.412, 2.263, 11.318], [9.375, 7.399, 7.382], [2.1, 6.208, 6.931], [9.219, 7.242, 5.765], [4.06, 9.236, 6.092], [2.875, 1.327, 7.136], [9.24, 5.806, 11.117], [3.12, 4.274, 8.356], [8.546, 5.795, 5.44], [7.005, 6.115, 14.091], [6.189, 10.055, 12.093], [1.636, 7.568, 6.158], [7.936, 8.136, 11.232], [5.764, 4.244, 8.332], [7.413, 4.057, 10.317], [2.352, 10.451, 16.479], [8.265, 1.59, 6.268], [3.81, 8.319, 9.1], [1.307, 7.234, 10.417], [4.49, 2.967, 10.244], [7.572, 10.258, 9.927], [0.289, 7.352, 5.232], [3.415, 0.221, 6.093], [5.397, 6.136, 14.308], [2.253, 8.396, 9.714], [9.588, 9.929, 8.096], [1.145, 4.1, 19.03], [3.838, 0.68, 11.571], [8.752, 10.398, 12.342], [7.849, 1.303, 7.846], [10.303, 8.498, 8.146], [2.657, 5.803, 8.406], [1.433, 5.942, 9.432], [7.112, 9.356, 7.464], [8.732, 4.411, 6.259], [4.313, 8.902, 7.643], [8.168, 8.371, 5.231], [0.973, 1.679, 9.356], [1.972, 2.294, 10.502], [10.174, 7.798, 9.733], [4.19, 2.051, 7.782], [7.878, 3.098, 5.766], [4.907, 10.856, 17.415], [6.351, 4.654, 17.163], [1.135, 1.588, 19.051], [10.322, 7.41, 14.385], [1.128, 5.072, 22.721], [4.711, 9.272, 18.63], [4.63, 5.073, 22.722], [1.129, 10.322, 22.722], [9.881, 2.663, 20.712], [4.628, 1.525, 19.057], [10.125, 4.218, 16.91], [8.13, 10.321, 22.721], [8.162, 10.694, 17.428], [4.472, 5.446, 17.364], [6.388, 7.989, 18.335], [4.631, 10.321, 22.722], [2.998, 8.051, 18.623], [6.38, 10.638, 20.902], [6.378, 2.665, 20.712], [9.881, 10.638, 20.901], [9.746, 9.322, 17.179], [3.022, 1.361, 17.041], [1.173, 5.463, 17.611], [2.879, 9.171, 22.292], [4.626, 7.881, 22.659], [1.118, 10.64, 15.492], [9.881, 3.922, 22.294], [8.254, 3.969, 18.662], [4.63, 6.506, 21.192], [8.132, 5.072, 22.722], [8.132, 7.88, 22.662], [4.631, 2.631, 22.669], [9.587, 7.947, 18.58], [2.88, 5.39, 20.903], [7.926, 9.276, 18.872], [4.654, 6.679, 19.054], [9.881, 5.386, 20.899], [6.38, 3.921, 22.295], [9.881, 9.17, 22.293], [8.052, 5.316, 15.038], [1.13, 7.88, 22.666], [4.632, 1.259, 21.196], [2.874, 7.917, 20.708], [8.072, 6.599, 19.052], [1.131, 2.631, 22.668], [7.831, 7.417, 16.852], [8.323, 5.375, 17.125], [9.056, 8.309, 15.386], [2.882, 2.669, 20.714], [1.097, 6.988, 19.075], [9.99, 2.793, 18.565], [2.88, 3.923, 22.296], [10.424, 2.046, 14.268], [2.75, 6.72, 17.129], [2.815, 2.78, 18.599], [6.381, 5.389, 20.904], [6.381, 7.914, 20.71], [6.409, 3.077, 18.623], [10.092, 6.667, 17.039], [8.934, 10.43, 15.159], [8.274, 1.469, 19.036], [8.131, 1.256, 21.194], [1.13, 6.508, 21.192], [6.469, 1.657, 17.173], [5.257, 7.254, 16.748], [8.13, 2.63, 22.664], [1.132, 1.258, 21.195], [9.741, 1.558, 16.878], [8.132, 6.505, 21.192], [9.883, 7.914, 20.71], [6.38, 9.171, 22.292], [2.881, 10.642, 20.905], [2.775, 4.21, 17.001], [9.982, 1.548, 12.208], [5.274, 8.408, 14.917], [4.56, 4.001, 18.82], [7.376, 7.729, 14.17], [2.021, 9.51, 17.748], [6.465, 9.651, 16.685], [4.054, 5.645, 12.207], [0.141, 5.014, 14.007]]}, "run_times": ["melt and quench of 2 cells with the learned potential PET-MAD, 64 runs (153 atoms): 1,870 to 5,090 s each on 4 vCPUs (AMD EPYC, Intel Xeon).", "r²SCAN relaxation, 128 runs (153 atoms): 103 to 1,250 s each on 16 vCPUs (AMD EPYC, Intel Xeon).", "HSE06 single point, 4 runs (153 atoms): 381 to 768 s each on 16 vCPUs (AMD EPYC, Intel Xeon)."]}